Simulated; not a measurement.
{"step": "CHCCH* → CHC* + CH*", "covered_by": "O*, 15 in the cell, or 13.0 a nm²", "face": "NiSi(111)", "about": "Part of a network of reactions for the thermal atomic layer deposition of NiSi on itself. The slab was cut from the crystal at rev-vdW-DF2's lattice (a = 5.156, b = 3.364, c = 5.600 Å), and is 8.2 Å thick, with its lowest 57% of atoms held and Ni and Si outermost. In rev-vdW-DF2 it had the lowest surface energy, by only 1 to 3%, of 39 endings of 9 low-index faces that aren't polar, each in its smallest cell, at chemical potentials midway between those of the film's equilibria with its two neighbouring solids. In rev-vdW-DF2's tests of this slab with Cl, CO and an adatom, a finer k-mesh than the energies' moved an energy of adsorption by up to 0.01 eV (0.8%), a wider cell (where the site was the same) by 0.009 eV (0.7%), and more held layers by 0.03 eV (2.3%), where the percentages are of those energies' mean size.", "method": "Plane-wave PAW DFT in our DFT code. rev-vdW-DF2 made the structures and vibrations, from starts that learned potentials proposed, and r²SCAN+rVV10, optB88-vdW and RPBE are single points on those structures. optB88-vdW is close kin to rev-vdW-DF2, so their agreement shows little. RPBE has no dispersion, so it binds large fragments too weakly, to the slab and to each other. A star marks what is adsorbed. Energies are electronic, with no zero-point energy unless they say so. PET-MAD ran with D3 dispersion. The slab is Ni42Si48, with its lowest 51 atoms held, in a cell of 1.16 nm² by 22.5 Å, with a dipole correction. Its k-mesh is 2×2 shifted for structures and 3×3 shifted for energies, which are extrapolated from a Gaussian smearing of 0.2 eV. Each energy had a search for lower electronic states. rev-vdW-DF2's also tested for a magnet, and the other methods have spin only where it found one. In a bond or a structure the slab's atoms are marked (s) and the layer's (l), and z is from the slab's highest atom under the layer alone. Atoms count as bonded within 1.22 times the sum of their covalent radii plus 0.1 Å, and hollows of different stacking aren't told apart. Wavenumbers are with the slab held still, so by the reduced mass the stretch of a bond to one of its atoms is too low, by up to about half where that atom is much the lighter. The layer is held still too, so the stretch of a heavy atom's bond to one of its light atoms can be several times too low. The layer's copies are spectators, and whatever the equation names is added to them. Every structure has that same count, which stay whole on the slab but are arranged anew, and its energy is taken against the layer alone, as its own search arranged it, which needn't be the lowest way. What is added can squeeze the spectators into the rest of a small cell, which can cost more than on a wide face at this coverage. Only a metal atom that is added, bare or in a complex, may bond to spectators, and not if one of its ligands is their like. Any other bond to one counts as another species, and so as another step. Whether such a layer would form, or last at a process's temperature, isn't tested here. Each reactant and product is at its lowest found, in a cell of its own with the whole layer.", "the_layer_alone_in_rev-vdW-DF2": {"copies_by_their_bonds": {"O to 2 Si": 9, "O to 1 Ni and 2 Si": 3, "O to 2 Ni and 1 Si": 2, "O to 3 Si": 1}, "copies_under_a_slab_atom": 1, "it_rebuilds_the_face": "It moves atoms of the slab by up to about 1.6 Å."}, "search": "The learned potential PET-MAD began 18 scans and 40 guesses with the bonds half made, tried tops in 80 further arrangements of the spectators, and refined the lowest. DFT tried 1 of its lowest paths, and a lower one may exist. Moves between sites, of the spectators too, are taken to be faster than the step.", "known_errors": ["Against 15 barriers of small molecules on Ru, Rh, Ir and NiAl, derived from measurements (three are those of functionals that match molecular beams, one of them RPBE), the mean absolute error was 0.41 eV (46% of the mean size) in rev-vdW-DF2, 0.50 (55%) in r²SCAN+rVV10, 0.35 (39%) in optB88-vdW and 0.16 (18%) in RPBE. On average rev-vdW-DF2 put the 7 from the gas 0.56 eV (77%) too low, the 5 splittings on the surface 0.29 eV (31%) too low and the 3 recombinations 0.28 eV (22%) too high. In rev-vdW-DF2, 29 differences between them of over 0.2 eV (0.87 on average) were 58% off, and 86% had the right sign. So rev-vdW-DF2 missed our pass mark (0.2 eV and 25%, with differences under 50% off and 85% right in sign). RPBE met it. Trends between faces are barely tested. No measured case had a halogen, a precursor or a large ligand, or was on Mo or a silicide.", "That check is of clean faces. Among spectators only two values were checked, water's binding among O on Ru and CO's barrier to burning among O on Rh (with 0.44 of a layer, against the measured 0.5), and the mean absolute error was 0.18 eV (20% of the mean size) in rev-vdW-DF2, 0.33 (37%) in r²SCAN+rVV10, 0.18 (21%) in optB88-vdW and 0.27 (30%) in RPBE. These are too few for a pass.", "A lower arrangement may exist. A fragment that is no step's reactant has seldom had such a start.", "Of 161 random states and tops on covered faces, a search twice as long from another seed found one lower by over 0.1 eV for 29 (18%), by 1.12 eV at most, and only a higher one for 25. It found one for 1 of the 2 that had none.", "In 14 random cases with no spin in the narrower cells, VASP's r²SCAN+rVV10 gave the saddles' heights over their two ends within 0.008 eV of this program's on average (1.0% of their mean size), and 0.04 eV at worst."], "outcome": "The top is a saddle that was converged on DFT's forces, with a negative curvature along its mode. DFT relaxations from its two sides gave the structures before and after it. Those could stop at 0.05 eV/Å, so either may be a shelf and no true minimum.", "top_above_the_reactants_eV": {"covered": {"r²SCAN+rVV10": 2.47, "optB88-vdW": 2.45, "RPBE": 2.46}, "clean": {"rev-vdW-DF2": 1.85, "r²SCAN+rVV10": 1.88, "optB88-vdW": 1.88, "RPBE": 2.02}}, "top_above_the_products_eV": {"covered": {"r²SCAN+rVV10": 2.88, "optB88-vdW": 2.86, "RPBE": 2.83}, "clean": {"rev-vdW-DF2": 1.15, "r²SCAN+rVV10": 1.16, "optB88-vdW": 1.19, "RPBE": 1.34}}, "reaction_energy_eV": {"covered": {"r²SCAN+rVV10": -0.41, "optB88-vdW": -0.41, "RPBE": -0.37, "signs": "agree"}, "clean": {"rev-vdW-DF2": 0.71, "r²SCAN+rVV10": 0.72, "optB88-vdW": 0.69, "RPBE": 0.68}}, "rise_of_the_top_from_the_clean_face_eV": {"r²SCAN+rVV10": 0.25, "optB88-vdW": 0.58, "RPBE": 0.69, "signs": "agree"}, "rates": {"about": "By transition-state theory, at kT/h over the highest in free energy of the top and the two sides, with no tunnelling, diffusion or count of equivalent paths. Where two fragments meet, a constant is per site, and is to be multiplied by both coverages. The adsorbate's atoms vibrate harmonically on a rigid slab, with imaginary modes and those under 50 cm⁻¹ raised to that, which understates the entropy of what is loosely bound. They leave out the layer's own vibrations and the entropy of its arrangements.", "°C": [200, 300, 400], "forward": {"rev-vdW-DF2_zero_point_change_to_the_top_eV": -0.1, "rev-vdW-DF2_prefactor_over_the_top_at_300_°C_per_s": "1.1e+13", "log10_rate_constant_per_s": {"rev-vdW-DF2": [-11.1, -6.8, -3.8], "r²SCAN+rVV10": [-12.3, -7.8, -4.7], "optB88-vdW": [-12.1, -7.7, -4.5], "RPBE": [-12.2, -7.8, -4.6], "range": [1.2, 1.0, 0.9], "range_without_RPBE": [1.2, 1.0, 0.9]}}, "backward": {"rev-vdW-DF2_zero_point_change_to_the_top_eV": -0.02, "rev-vdW-DF2_prefactor_over_the_top_at_300_°C_per_s": "6.6e+12", "log10_rate_constant_per_s": {"rev-vdW-DF2": [-15.3, -10.4, -6.9], "r²SCAN+rVV10": [-17.7, -12.3, -8.6], "optB88-vdW": [-17.5, -12.2, -8.4], "RPBE": [-17.1, -11.9, -8.2], "range": [2.4, 1.9, 1.7], "range_without_RPBE": [2.4, 1.9, 1.7]}}}, "in_rev-vdW-DF2": {"apart": {"CHCCH*": "C to 2 Si; C to 1 Ni and 1 Si (×2)", "CH*": "C to 2 Ni and 2 Si", "CHC*": "C to 1 Ni and 2 Si; C to 2 Ni and 1 Si"}, "along_the_path": {"before": {"eV_against_the_top_on_the_structures_mesh": -0.45, "parting_C1–C3_Å": 1.53, "bonded": "C to 2 Si; C to 1 Ni and 1 Si; C to 1 Ni and 2 Si"}, "top": {"eV_against_the_top_on_the_structures_mesh": 0.0, "parting_C1–C3_Å": 1.93, "bonded": "C to 3 Si; C to 1 Ni and 2 Si (×2)"}, "after": {"eV_against_the_top_on_the_structures_mesh": -1.58, "parting_C1–C3_Å": 3.35, "bonded": "C to 3 Si; C to 2 Ni and 2 Si; C to 1 Ni and 2 Si"}}, "at_the_top": {"bonds_to_the_slab_Å": {"C1–Si(s)": [1.92, 2.0, 2.06], "C3–Si(s)": [1.9, 2.04], "C3–Ni(s)": [1.98], "C4–Si(s)": [1.91, 2.06], "C4–Ni(s)": [2.09]}, "own_bonds_Å": {"C1–H2": 1.11, "C3–C4": 1.51, "C4–H5": 1.11}, "bader_charge_e": -3.58, "bader_charges_e": {"C1": -1.57, "H2": 0.07, "C3": -1.06, "C4": -1.08, "H5": 0.06}, "work_function_eV": {"the_layer_alone": 5.93, "with_it": 5.56}, "wavenumbers_cm-1": "235i 361 408 477 492 600 644 678 879 974 991 1020 1156 2906 2908", "to_the_nearest_spectators_Å": ["C1–O(l) 2.61", "C3–O(l) 2.72", "C3–O(l) 2.84"], "structure_Å": "C1 0.00 0.00 -0.29; H2 -0.49 0.18 0.68; C3 -0.30 -1.88 -0.65; C4 -1.74 -2.09 -0.23; H5 -1.98 -1.76 0.80; Si(s) -1.52 -0.48 -1.51; Si(s) 0.07 1.84 -1.22; Si(s) 1.89 -0.28 -0.05; Ni(s) 0.20 -2.08 -2.55; Si(s) 1.12 -2.86 0.13; Si(s) -2.68 -3.72 -0.54; Ni(s) -3.46 -1.70 -1.35; O(l) -2.41 0.83 -0.85; O(l) 1.89 -1.63 0.95; O(l) 0.43 -4.26 0.73"}}, "notes_on_the_results": {"doubts": ["CHCCH*, with the layer, moves an atom of the slab by about 2.1 Å, so it doesn't simply lie on the face as that was cut.", "CH*, with the layer, moves an atom of the slab by about 1.73 Å, so it doesn't simply lie on the face as that was cut.", "CHC*, with the layer, moves an atom of the slab by about 1.92 Å, so it doesn't simply lie on the face as that was cut.", "The top, with the layer, moves an atom of the slab by about 1.96 Å, so it doesn't simply lie on the face as that was cut."]}, "run_times": ["a search for a fragment's layers with the learned potential PET-MAD (111 atoms): 2,216 s on 16 vCPUs (AMD EPYC).", "anneals by molecular dynamics, and relaxations with a learned potential, and not DFT (105 atoms): 117 s on one shared H100.", "relaxations with a learned potential, and not DFT (105 atoms): 2 s on one shared H100.", "rev-vdW-DF2 relaxation of a slab in our DFT code, 3 runs (105 atoms): 101 to 165 s each on 16 vCPUs (AMD EPYC).", "rev-vdW-DF2 single point on a slab in our DFT code, with a search for lower electronic states, 5 runs (105 to 110 atoms): 76 to 413 s each on 16 vCPUs (AMD EPYC, Intel Xeon).", "a search for a fragment's poses with the learned potential PET-MAD (95 atoms): 538 s on 16 vCPUs (AMD EPYC).", "a search for a step's saddles with the learned potential PET-MAD, 2 runs (95 to 110 atoms): 724 to 2,740 s each on 16 vCPUs (AMD EPYC).", "a search for a fragment's poses among spectators with the learned potential PET-MAD (110 atoms): 1,758 s on 16 vCPUs (AMD EPYC).", "rev-vdW-DF2 search for a saddle and its ends in our DFT code, with the learned potential PET-MAD choosing the steps (110 atoms): 583 s on 16 vCPUs (AMD EPYC).", "r²SCAN+rVV10 single point on a slab in our DFT code, with a search for lower electronic states, 3 runs (105 to 110 atoms): 200 to 500 s each on 16 vCPUs (AMD EPYC, Intel Xeon).", "optB88-vdW single point on a slab in our DFT code, with a search for lower electronic states, 3 runs (105 to 110 atoms): 62 to 208 s each on 16 vCPUs (AMD EPYC, Intel Xeon).", "RPBE single point on a slab in our DFT code, with a search for lower electronic states, 3 runs (105 to 110 atoms): 57 to 124 s each on 16 vCPUs (AMD EPYC, Intel Xeon).", "rev-vdW-DF2 force constants of an adsorbate by finite differences in our DFT code (110 atoms): 778 s on 16 vCPUs (Intel Xeon)."]}